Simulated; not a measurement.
{"formula": "NaYMgWO6", "space_group": "P2_1", "property": "Pockels effect", "method": {"name": "r²SCAN perturbation theory for χ⁽²⁾, the Raman tensors, the Born charges and the vibrations at Γ, in a clamped cell at 0 K and at low optical frequency", "program": "The DFT code, with our own scripts for combining those by Veithen, Gonze and Ghosez's formula", "known_error": "In our tests on ten bulk crystals with gaps over 1.5 eV in r²SCAN, a main entry was typically 16% from the measured one and 0.6 to 1.3 times it, but three or four times off against films of AlN and GaN, and other entries were rougher."}, "notes": ["r is in Voigt's notation, with x, y and z along a, b and c. Symmetry gives the entries that aren't listed, and all change sign in the inverted crystal.", "Each largest value is over all polarisations of the light and directions of the field. The field's sense, which isn't given, is the one that makes r positive, and its parts' signs follow that.", "A field E changes the refractive index n by −n³rE/2.", "The electrons' and the ions' parts are given for the six largest entries only.", "The values leave out spin–orbit coupling.", "The remaining notes are on the crystal's structure and ground state.", "In a wide-gap oxide of Ti, V, Nb, Ta, Mo or W, the gap in r²SCAN is typically 0 to 15% below the measured edge of absorption, by our tests."], "structure": {"cell": {"a": 5.334, "b": 5.499, "c": 7.782, "beta": 90.32}, "sites": [["Na", "2a", 0.2471, 0, 0.0013], ["Y", "2a", 0.2636, 0.0967, 0.5007], ["Mg", "2a", 0.2499, 0.5414, 0.7527], ["W", "2a", 0.2392, 0.5346, 0.2363], ["O", "2a", 0.0529, 0.2153, 0.778], ["O", "2a", 0.075, 0.2346, 0.2172], ["O", "2a", 0.1469, 0.5009, 0.4955], ["O", "2a", 0.3272, 0.5637, 0.0117], ["O", "2a", 0.4418, 0.8129, 0.3132], ["O", "2a", 0.4665, 0.8375, 0.6868]], "relaxed_in": "r²SCAN", "starting_structure": "a calculated one from the Open Quantum Materials Database"}, "values": {"largest_r_pm_per_V": 2.3, "largest_n3r_pm_per_V": 18.1, "largest_n3r_over_the_permittivity_along_the_field_pm_per_V": 1.02, "of_the_largest_r": {"light_polarised": "at θ = 71° from z and φ = 180° from x", "field": "along b", "electrons_part_pm_per_V": 0.24, "ions_part_pm_per_V": 2.05, "clamped_permittivity_along_the_field": 17.7, "vibrations_that_give_most": [{"frequency_cm-1": 286, "part_pm_per_V": 0.89, "kinetic_energy": "60% on O and 27% on Mg"}, {"frequency_cm-1": 356, "part_pm_per_V": -0.38, "kinetic_energy": "60% on O and 33% on Mg"}]}, "r_pm_per_V": {"r12": 2.08, "r41": -0.79, "r52": -0.63, "r32": 0.5, "r61": 0.3, "r22": 0.1, "r63": -0.06, "r43": 0.04}, "electrons_parts_pm_per_V": {"r12": 0.21, "r41": -0.1, "r52": -0.1, "r32": -0.01, "r61": 0.2, "r22": -0.36}, "ions_parts_pm_per_V": {"r12": 1.87, "r41": -0.69, "r52": -0.53, "r32": 0.51, "r61": 0.1, "r22": 0.46}, "refractive_indices_for_light_polarised": {"at θ = 4° from z and φ = 180° from x": 1.945, "at θ = 86° from z and φ = 0° from x": 1.998, "along b": 2.009}}, "ground_state": {"method": "r²SCAN", "program": "dft", "energy_above_hull_meV_per_atom": 0, "magnetic_order": "none"}, "notes_on_the_results": {"notes": ["The electrons' response keeps r²SCAN's own gap, which is about 4.0 eV on its k-mesh, though a mesh can miss the band edges. The cell is clamped, as above its acoustic resonances, so the part that a piezoelectric strain adds is left out.", "The product n³r is largest for about the same light and field as r.", "The ratio of n³r to the clamped permittivity along the field is largest for about the same light and field as r."]}, "run_times": {"this_property": ["r²SCAN DFPT Raman tensors and χ⁽²⁾ with their ground state (20 atoms, 18 k-points, 48-point k-mesh for the density and further k-points of its own for the field's response): 2.2 min on 16 vCPUs (Intel Xeon).", "r²SCAN DFPT Γ-point phonons, permittivity and Born charges with their ground state (20 atoms, 36 k-points, further k-points of its own for the field's response): 2.5 min on 16 vCPUs (Intel Xeon).", "Together these used 75 vCPU-minutes."]}}